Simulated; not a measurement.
{"title": "CF₃I breaking its C–I bond, on bare tetragonal SrTiO₃(001), SrO-ended", "sort": "an etchant's dissociation", "process": "chemical etching, by neutral molecules or atoms in a vacuum, with no ions, light or solvent", "equation": "the surface + CF₃I(g) → CF₃ (on 1 O and 2 Sr) + I (on 2 Sr), with the surface's Ti57–O89, Sr81–O89 and Sr86–O89 parted", "notation": "A star marks an atom that is bound to the rest of the solid, a dot a dangling bond, and (g) one molecule or atom in the gas.", "surface": "bare tetragonal SrTiO₃(001), SrO-ended.", "molecules": ["CF₃I, trifluoroiodomethane"], "series": [{"series": "A molecule breaks one of its bonds on a bare surface (the surface: bare tetragonal SrTiO₃(001), SrO-ended)", "what_changes": "the etchant", "here": "CF₃I"}, {"series": "A molecule breaks one of its bonds on a bare surface (the etchant: CF₃I)", "what_changes": "the surface and its site", "here": "bare tetragonal SrTiO₃(001), SrO-ended"}], "method": {"slab": "The slab was cut from the bulk crystal, with 5 planes, of which the lowest 2 are held. Its back is bare and relaxed. For this record DFT relaxed all but the 40 held atoms of the slab's 96 (Sr₂₄Ti₁₆O₅₆), in a periodic cell of 11.00 by 11.00 Å at 90° (1.21 nm²) that is 25 Å high.", "dft": "Plane-wave PAW DFT, with a cutoff of 570 eV (around which the plane waves fade out), a 2×2 mesh of k-points shifted from Γ by 0.5 and 0.5 of a step, Gaussian smearing of 0.01 eV and a dipole correction. Each gas is one molecule in a box, at the same cutoff. Structures were converged on r²SCAN+rVV10's own forces, to 0.03 eV/Å unless a doubt says otherwise, by our optimiser, in which a learned potential only chooses the next point. Each energy is then a single point with a search for lower electronic states, magnetic ones included. The values in HSE06-D3(BJ), rev-vdW-DF2, RPBE and ωB97M-V are such single points on r²SCAN+rVV10's structures, and not those methods' own minima or saddles. RPBE has no dispersion term, so can put a state that dispersion binds, as it does a large adsorbed molecule, far too high.", "search": "Paths were searched with the potential PET-MAD (PET-MAD-S 1.6, learned from r²SCAN without spin), with D3(BJ) added. From 1 choice of reacting atoms it relaxed 94 poses with the bonds half made, tried to climb from 1 of them to saddles, and drove the bonds from 10 other starts, and found 6 paths, repeats included. 3 of the lowest paths were then tried in DFT. The record gives one that runs downhill from the gas if there is one, and otherwise the lowest, preferring those without side reactions. Each saddle has a negative curvature in DFT, and was followed down on both sides. A lower path, or another reaction altogether, may exist. Any barrier between the gas and the path's start wasn't searched for in DFT. Beside those counts, a second search from 20 new starts, with another learned potential, offered DFT two further paths. The lowest product was sought from poses of the whole gas, and then by 625 relaxations in another learned potential, with the fragments set down at random sites or as in like cases' products. DFT relaxed 4 of the forms that those searches gave. The times that are listed leave out those searches' runs on the potentials.", "zero_point_terms": "They are harmonic, from the vibrations of 11 atoms at and around the reacting bonds, with all the others held.", "warnings": "The optimiser's points go through the program's interface for dynamics, which can warn of a trajectory's energy whenever the search jumps to an unrelated structure. A real change of electronic state at a given structure shows against its single point, and is then listed as a doubt."}, "known_errors": ["This sort of step hasn't been checked against measurements. Where 17 saddles from the same search were set against experiments, mostly for small molecules on silicon and metals, r²SCAN+rVV10's energy from the gas was off by 0.38 eV on average (70% of their mean size), and too low in 16.", "In a random 44 steps with a whole barrier, a harder search from another seed moved that by a mean 0.04 eV (3%), and lowered no highest saddle by over 0.05 eV, but in two it found only a barrier 0.3 or 0.5 eV (5 or 48%) higher. Of eight with a partial or stray path, it lowered one by 1.05 eV (75% of those barriers' mean). Of 11 with no barrier, it gave a saddle in one. ", "Energies are electronic ones, extrapolated to no smearing, with no zero-point, thermal or entropy terms and no spin–orbit coupling. They hold for this slab and coverage, and the slab's size wasn't varied for this case.", "The usual search tries only some starts, at nearby pairs of sites, so for a dissociation it can miss a much easier route, such as an attack from another side or by a farther atom."], "doubts": ["This slab is the plain cut of the crystal's low-temperature form, and leaves out any reconstruction of the real face."], "reacting_bonds": {"mechanism_searched": "One C–I bond parts. The halves were drawn towards open atoms of the surface, but are free to end anywhere, or to part further.", "site_and_mechanism": "with I drawn to Sr and C to O", "bonds_to_break": ["I101–C97"], "pairs_that_the_search_drew_together": ["Sr81–I101", "O89–C97"]}, "outcome": "One saddle was found on the path. The lowest product found with no other bond of the gas parted is CF₃ (on 1 O and 3 Sr) + I (on 2 Sr).", "values": [{"quantity": "barrier", "definition": "The energy of the saddle less that of the path's start.", "eV": {"r²SCAN+rVV10": 1.7, "HSE06-D3(BJ)": 2.01, "rev-vdW-DF2": 1.65, "RPBE": 1.94, "ωB97M-V": 1.96}, "agreement": "The slab's 4 methods with dispersion span 0.36 eV, or 21% of r²SCAN+rVV10's value.", "zero_point_term_to_add_eV": {"r²SCAN+rVV10": -0.04}}, {"quantity": "saddle's energy from the gas", "definition": "The energy of the saddle less that of the reactants apart. It's negative where the saddle lies below the gas's level.", "eV": {"r²SCAN+rVV10": 0.75, "HSE06-D3(BJ)": 0.93, "rev-vdW-DF2": 0.77, "RPBE": 1.42, "ωB97M-V": 1.16}, "agreement": "The slab's 4 methods with dispersion agree on the sign, and span 0.41 eV, or 55% of r²SCAN+rVV10's value. RPBE, without dispersion, has the same sign as r²SCAN+rVV10.", "zero_point_term_to_add_eV": {"r²SCAN+rVV10": -0.04}}, {"quantity": "reverse barrier", "definition": "The energy of the saddle less that of the path's end.", "eV": {"r²SCAN+rVV10": 4.43, "HSE06-D3(BJ)": 4.88, "rev-vdW-DF2": 4.09, "RPBE": 4.54, "ωB97M-V": 4.92}, "agreement": "The slab's 4 methods with dispersion span 0.83 eV, or 19% of r²SCAN+rVV10's value.", "zero_point_term_to_add_eV": {"r²SCAN+rVV10": -0.1}}, {"quantity": "adsorption energy", "definition": "The energy of the path's start less that of the reactants apart. It's negative where the gas binds, before it reacts. Only places near the reacting sites were searched.", "eV": {"r²SCAN+rVV10": -0.95, "HSE06-D3(BJ)": -1.08, "rev-vdW-DF2": -0.88, "RPBE": -0.52, "ωB97M-V": -0.8}, "agreement": "The slab's 4 methods with dispersion agree on the sign, and span 0.28 eV, or 29% of r²SCAN+rVV10's value. RPBE, without dispersion, has the same sign as r²SCAN+rVV10.", "zero_point_term_to_add_eV": {"r²SCAN+rVV10": 0.0}}, {"quantity": "reaction energy", "definition": "The energy of the path's end less that of the reactants apart. It's negative where the step releases energy. The product is the minimum in which this path ends, and may not be the lowest.", "eV": {"r²SCAN+rVV10": -3.68, "HSE06-D3(BJ)": -3.96, "rev-vdW-DF2": -3.32, "RPBE": -3.11, "ωB97M-V": -3.76}, "agreement": "The slab's 4 methods with dispersion agree on the sign, and span 0.64 eV, or 17% of r²SCAN+rVV10's value. RPBE, without dispersion, has the same sign as r²SCAN+rVV10.", "zero_point_term_to_add_eV": {"r²SCAN+rVV10": 0.06}}, {"quantity": "reaction energy to the lowest product found", "definition": "The energy of the same bond's splitting, to the lowest product of a separate search over sites and conformers, which a learned potential proposed and DFT relaxed. No path to that product was calculated. This case's series take this value. In it C97 is bonded to O89, F98, F99, F100 and Sr83; I101 is bonded to Sr87 and Sr81. The lowest product also has Ti57–O89 and Sr83–O89 parted, which its energy includes.", "eV": {"r²SCAN+rVV10": -4.11, "HSE06-D3(BJ)": -4.3, "rev-vdW-DF2": -3.7, "RPBE": -3.35, "ωB97M-V": -4.17}, "agreement": "The slab's 4 methods with dispersion agree on the sign, and span 0.60 eV, or 15% of r²SCAN+rVV10's value. RPBE, without dispersion, has the same sign as r²SCAN+rVV10."}], "rate_constants": {"about": "log₁₀ of rates in s⁻¹ over one saddle at one site, by harmonic transition-state theory. Each takes its method's energies, and r²SCAN+rVV10's quantum vibrations of the atoms that the zero-point terms cover, with those under 50 cm⁻¹ raised to that. The spread is that of the methods with dispersion. It isn't the whole error, since tunnelling, other paths, anharmonic motion and the other atoms' entropy are left out. None is given where a barrier is too low for the theory, or from a molecule that the method binds by under 3kT. They haven't been checked against measurements, and aren't rates of growth or etching.", "tables": [{"of": "From the gas over the saddle. It's for a free site and an ideal gas at 1 Torr, and holds while adsorbed molecules mostly desorb again. None is given where they would mostly fill the site.", "rates": [{"celsius": 250, "log10_per_second": {"r²SCAN+rVV10": -5.9, "HSE06-D3(BJ)": -7.5, "rev-vdW-DF2": -6.0, "RPBE": -12.3, "ωB97M-V": -9.8}, "spread_in_decades": 3.9}, {"celsius": 600, "log10_per_second": {"r²SCAN+rVV10": -2.6, "HSE06-D3(BJ)": -3.6, "rev-vdW-DF2": -2.7, "RPBE": -6.5, "ωB97M-V": -5.0}, "spread_in_decades": 2.4}]}, {"of": "From the path's start over the saddle. The molecule can desorb instead, so this doesn't rank gases by how readily they react.", "rates": [{"celsius": 25, "log10_per_second": {"r²SCAN+rVV10": -15.5, "HSE06-D3(BJ)": -20.6, "rev-vdW-DF2": -14.5, "RPBE": -19.5, "ωB97M-V": -19.9}, "spread_in_decades": 6.1}, {"celsius": 250, "log10_per_second": {"r²SCAN+rVV10": -3.3, "HSE06-D3(BJ)": -6.2, "rev-vdW-DF2": -2.8, "RPBE": -5.6, "ωB97M-V": -5.8}, "spread_in_decades": 3.4}, {"celsius": 600, "log10_per_second": {"r²SCAN+rVV10": 3.2, "HSE06-D3(BJ)": 1.4, "rev-vdW-DF2": 3.5, "RPBE": 1.8, "ωB97M-V": 1.7}, "spread_in_decades": 2.1}]}, {"of": "Backwards from the path's end over the saddle.", "rates": [{"celsius": 25, "log10_per_second": {"r²SCAN+rVV10": -60.5, "HSE06-D3(BJ)": -68.1, "rev-vdW-DF2": -54.8, "RPBE": -62.3, "ωB97M-V": -68.9}, "spread_in_decades": 14.1}, {"celsius": 250, "log10_per_second": {"r²SCAN+rVV10": -28.8, "HSE06-D3(BJ)": -33.1, "rev-vdW-DF2": -25.5, "RPBE": -29.8, "ωB97M-V": -33.5}, "spread_in_decades": 8.0}, {"celsius": 600, "log10_per_second": {"r²SCAN+rVV10": -11.8, "HSE06-D3(BJ)": -14.4, "rev-vdW-DF2": -9.9, "RPBE": -12.4, "ωB97M-V": -14.7}, "spread_in_decades": 4.8}]}]}, "states": {"about": "All of these are r²SCAN+rVV10's, unless a key names another method. An atom's number is its place in the cell, and a bonded neighbour is any atom within about 1.3 times the sum of the covalent radii, which at a saddle can be a mere contact. Energies count from the surface before the step, with any arriving gas far away. An imaginary wavenumber is from DFT's curvature along a direction that the optimiser's model gave, so its size is a lower limit. Stiff vibrations are the harmonic ones above 1300 cm⁻¹, of the atoms around the reacting bonds alone. A slab's gap and edges are those of the whole thin slab at its k-points, surface states and underside included, so they aren't the material's own. Those points omit Γ, so they can overstate even the slab's gap, and serve only to compare states. Where a molecule has no bound empty level, its LUMO is a state of its box. The dipole is the whole cell's, and is positive where its positive end is on top.", "in_order": [{"state": "the surface before the step", "is": "a minimum", "bonded_neighbours_Å": {"Sr81": "8 O at 2.56 to 2.76", "O89": "Ti57 1.92, Sr83 2.75, Sr86 2.76, Sr85 2.76, Sr81 2.76"}, "bader_charges_e": {"Sr81": 1.61, "O89": -1.39}, "gap_eV": {"r²SCAN+rVV10": 2.74, "HSE06-D3(BJ)": 3.88}, "band_edges_from_the_vacuum_eV": {"r²SCAN+rVV10": {"highest_filled": -4.13, "lowest_empty": -1.4}, "HSE06-D3(BJ)": {"highest_filled": -4.77, "lowest_empty": -0.89}}, "dipole_e_Å": 0.0}, {"state": "the arriving gas", "is": "a molecule of CIF₃", "lengths_Å": {"I101–C97": 2.16}, "bonded_neighbours_Å": {"C97": "F100 1.33, F99 1.33, F98 1.33, I101 2.16", "I101": "C97 2.16"}, "bader_charges_e": {"C97": 1.86, "I101": 0.13}, "homo_lumo_gap_eV": {"r²SCAN+rVV10": 4.68, "HSE06-D3(BJ)": 5.56}}, {"state": "the path's start", "is": "a minimum", "energy_eV": -0.95, "lengths_Å": {"I101–C97": 2.23, "Sr81–I101": 3.6, "O89–C97": 5.53}, "bonded_neighbours_Å": {"Sr81": "8 O at 2.55 to 2.84, I101 3.60", "O89": "Ti57 1.90, Sr83 2.73, Sr85 2.73, Sr81 2.78, Sr86 2.78", "C97": "F99 1.34, F98 1.34, F100 1.34, I101 2.23", "I101": "C97 2.23, O94 2.41, Sr81 3.60, Sr86 3.61, Sr88 3.96, Sr82 3.97"}, "bader_charges_e": {"Sr81": 1.61, "O89": -1.37, "C97": 1.71, "I101": 0.14, "sum over the atoms from the gas": -0.18}, "gap_eV": {"r²SCAN+rVV10": 2.74, "HSE06-D3(BJ)": 3.89}, "dipole_e_Å": -0.78, "other_bonds_since_the_reactants": "Sr82–I101, Sr86–I101, Sr88–I101 and O94–I101 formed"}, {"state": "the saddle", "is": "a saddle", "energy_eV": 0.75, "lengths_Å": {"I101–C97": 2.52, "Sr81–I101": 3.4, "O89–C97": 2.09}, "imaginary_wavenumber_per_cm": 285, "bonded_neighbours_Å": {"Sr81": "8 O at 2.56 to 2.89, I101 3.40", "O89": "Ti57 2.41, Sr83 2.73, Sr85 2.74, Sr81 2.85, Sr86 2.85", "C97": "F100 1.36, F98 1.36, F99 1.38, I101 2.52", "I101": "C97 2.52, Sr86 3.39, Sr81 3.40"}, "bader_charges_e": {"Sr81": 1.61, "O89": -1.2, "C97": 1.82, "I101": -0.25, "sum over the atoms from the gas": -0.45}, "gap_eV": {"r²SCAN+rVV10": 1.41, "HSE06-D3(BJ)": 2.34}, "dipole_e_Å": -0.82, "other_bonds_since_the_reactants": "Sr83–F98, Sr85–F100 and Sr86–I101 formed, and Ti57–O89 parted"}, {"state": "the path's end", "is": "a minimum", "energy_eV": -3.68, "lengths_Å": {"I101–C97": 3.99, "Sr81–I101": 3.33, "O89–C97": 1.26}, "stiff_vibrations_per_cm": [1450], "bonded_neighbours_Å": {"Sr81": "O91 2.60, O69 2.60, O66 2.63, O74 2.65, O77 2.73, O93 2.84, O94 2.98, I101 3.33", "O89": "C97 1.26, Sr85 2.58, Sr83 2.58", "C97": "O89 1.26, F99 1.33, F98 1.42, F100 1.42, Sr83 3.10, Sr85 3.10", "I101": "Sr86 3.33, Sr81 3.33"}, "bader_charges_e": {"Sr81": 1.61, "O89": -1.37, "C97": 2.46, "I101": -0.79, "sum over the atoms from the gas": -0.34}, "gap_eV": {"r²SCAN+rVV10": 1.98, "HSE06-D3(BJ)": 2.84}, "dipole_e_Å": -1.54, "other_bonds_since_the_reactants": "Sr83–C97, Sr83–F98, Sr85–C97, Sr85–F100 and Sr86–I101 formed, and Ti57–O89, Sr81–O89 and Sr86–O89 parted"}]}, "structures": {"about": "Positions in Å of the reacting groups and the atoms that hold them, with the vacuum along +z. The minima and saddles are r²SCAN+rVV10's. The slab is periodic in its plane, so two bonded atoms may be printed a cell apart.", "the path's start": "Ti57 11.00 0.01 11.93; Sr81 13.75 0.03 13.67; Sr82 13.76 -5.50 13.67; Sr83 8.25 0.01 13.66; Sr85 10.99 2.75 13.66; Sr86 10.97 -2.75 13.67; Sr88 16.50 -2.75 13.66; O89 10.98 0.03 13.82; O94 13.81 -2.81 13.88; C97 13.17 -2.13 18.42; F98 11.90 -2.40 18.77; F99 13.96 -2.91 19.18; F100 13.41 -0.85 18.75; I101 13.50 -2.49 16.24", "the saddle": "Ti57 11.00 0.00 11.80; Sr81 13.74 0.01 13.72; Sr82 13.77 -5.50 13.66; Sr83 8.25 0.02 13.67; Sr85 10.99 2.75 13.67; Sr86 10.96 -2.75 13.72; Sr88 16.50 -2.78 13.66; O89 10.93 0.06 14.20; O94 13.89 -2.88 13.80; C97 10.63 0.40 16.25; F98 9.30 0.18 16.01; F99 10.60 0.42 17.63; F100 10.95 1.70 16.01; I101 12.38 -1.40 16.50", "the path's end": "Ti57 11.00 0.00 11.76; Sr81 13.89 0.00 13.83; Sr82 13.79 -5.50 13.69; Sr83 8.10 0.07 13.76; Sr85 10.94 2.89 13.75; Sr86 10.98 -2.89 13.83; Sr88 16.51 -2.80 13.68; O89 10.28 0.72 14.98; O94 14.00 -2.98 13.74; C97 9.84 1.16 16.08; F98 8.44 1.00 16.21; F99 10.33 0.68 17.22; F100 10.00 2.57 16.21; I101 12.64 -1.66 16.44"}, "run_times": ["search for the step's paths with the learned potential PET-MAD and D3(BJ) (101 atoms): 4,041 s on 16 vCPUs (AMD EPYC).", "starts for a second search with the learned potential PET-MAD and D3(BJ) (101 atoms): 407 s on 8 vCPUs (Intel Xeon).", "searches for saddles and their ends with a learned potential, and not DFT (101 atoms): 210 s on one shared H100.", "single points on a second search's paths with the learned potential PET-MAD and D3(BJ) (101 atoms): 63 s on 4 vCPUs (AMD EPYC).", "r²SCAN+rVV10 relaxation, with the learned potential PET-MAD choosing the steps, 6 runs (96 to 101 atoms): 88 to 1,120 s each on 16 vCPUs (AMD EPYC, AMD EPYC 9755, Intel Xeon 6975P-C, Intel Xeon Platinum 8488C).", "r²SCAN+rVV10 single point, with a search for lower electronic states, 9 runs (96 to 101 atoms): 210 to 923 s each on 16 vCPUs (AMD EPYC, AMD EPYC 9755, Intel Xeon).", "r²SCAN+rVV10 relaxation of a molecule in the DFT code, with the learned potential PET-MAD choosing the steps (5 atoms): 33 s on 8 vCPUs (Intel Xeon).", "r²SCAN+rVV10 single point of a molecule in the DFT code, with a search for lower electronic states (5 atoms): 36 s on 8 vCPUs (Intel Xeon).", "r²SCAN+rVV10 search for saddles and their ends in the DFT code, with the learned potential PET-MAD choosing the steps (101 atoms): 6,313 s on 16 vCPUs (Intel Xeon).", "rev-vdW-DF2 single point, with a search for lower electronic states, 2 runs (96 to 101 atoms): 112 to 228 s each on 16 vCPUs (AMD EPYC, AMD EPYC 9755).", "RPBE single point, with a search for lower electronic states, 2 runs (96 to 101 atoms): 116 to 203 s each on 16 vCPUs (AMD EPYC, AMD EPYC 9755).", "HSE06-D3(BJ) single point, with a search for lower electronic states (101 atoms): 40 s on one H100.", "ωB97M-V single point, with a search for lower electronic states (101 atoms): 90 s on one H100.", "rev-vdW-DF2 single point of a molecule in the DFT code, with a search for lower electronic states (5 atoms): 27 s on 8 vCPUs (AMD EPYC).", "RPBE single point of a molecule in the DFT code, with a search for lower electronic states (5 atoms): 19 s on 8 vCPUs (AMD EPYC).", "HSE06-D3(BJ) single point of a molecule in the DFT code, with a search for lower electronic states (5 atoms): 36 s on 8 vCPUs (AMD EPYC).", "ωB97M-V single point of a molecule in the DFT code, with a search for lower electronic states (5 atoms): 77 s on 8 vCPUs (AMD EPYC).", "HSE06-D3(BJ) single point, with a search for lower electronic states (96 atoms): 1,374 s on 16 vCPUs (AMD EPYC).", "a run of the DFT code that needed more memory (96 atoms): 5,654 s on 16 vCPUs (Intel Xeon).", "ωB97M-V single point, with a search for lower electronic states (96 atoms): 2,396 s on 32 vCPUs (Intel Xeon).", "rev-vdW-DF2 single points on 3 structures in the DFT code, with a search for lower electronic states (101 atoms): 524 s on 16 vCPUs (AMD EPYC).", "RPBE single points on 3 structures in the DFT code, with a search for lower electronic states (101 atoms): 1,414 s on 16 vCPUs (Intel Xeon).", "HSE06-D3(BJ) single points on 3 structures in the DFT code, with a search for lower electronic states (101 atoms): 111 s on one H100.", "ωB97M-V single points on 3 structures in the DFT code, with a search for lower electronic states (101 atoms): 275 s on one H100.", "r²SCAN+rVV10 force constants by finite differences in the DFT code, 4 runs (96 to 101 atoms): 1,048 to 2,314 s each on 16 vCPUs (AMD EPYC, AMD EPYC 9755, Intel Xeon).", "r²SCAN+rVV10 force constants by finite differences in the DFT code (5 atoms): 164 s on 8 vCPUs (AMD EPYC)."]}